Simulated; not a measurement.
{"material": "amorphous SiO₂/largely crystalline HfO₂ with an oxide layer of 75% Ga and 25% Tl", "family": "dipole layers between amorphous silica and largely crystalline hafnia", "design": {"dopant": "Tl", "codopant": "Ga", "share": 75}, "added_cations_1e14_per_cm2": {"Ga": 5.44, "Tl": 1.81}, "method": "Learned potentials made this structure. NEP89 quenched the two films, and PET-MAD relaxed them, and then, with every mass set to 25 u, melted the middle of the stack at 5000 K, held it at 3200 K for 4.5 ps, cooled it to 1400 K in 9 ps and then to 100 K, and relaxed it. r²SCAN at 500 eV (PAW, Γ point, dipole correction) then relaxed it for up to 12 steps, towards 0.12 eV/Å. Atoms tagged 0 stayed where the potentials put them, and those tagged 2 moved as one body. The undoped stacks' and crystalline oxides' values were calculated beforehand in the DFT code, with the same PAW files. A threshold shift is the vacuum step of a blank, which is the same stack with a layer of HfO₂, less this stack's.", "check_against_measurements": "This method missed its check: for six elements, differences between mean shifts were 0.32 V off, where 0.25 was allowed and predicting no change gives 0.44. That supports a large change's direction, and not its size. The other quantities are unchecked. No measured shift was compared for Ga. No measured shift was compared for Tl.", "limits": "There is no silicon channel, gate metal or fixed charge, and the layer was put at the interface by hand. The potentials have no explicit long-range electrostatics. PET-MAD's energies favour large dipoles more than r²SCAN's do, so it probably exaggerates differences between layers. The slab's free faces can set its gap. The melt's height is fixed by an assumed volume for each oxide, which the added thickness mostly repeats.", "note": "This is one small glass. Its step scatters from glass to glass by 0.6 to 1.2 V, depending on the layer, so only the mean of many is a prediction. A state's shares are as the DFT code divides it among the atoms, and another division would give other shares.", "zero_of_the_shifts": "The blank only adds HfO₂ to HfO₂, which should shift nothing, yet its vacuum step lies 0.26 ± 0.05 V from that of the stack with no layer, for an unknown cause. So the zero of these shifts is unsure by about that much, and those from the blank were mostly more negative than the measured ones.", "threshold_shift_of_all_cells_V": {"mean": -0.435, "standard_error": 0.077, "cells": 125, "mean_from_the_stack_with_no_layer": -0.174}, "r2SCAN": {"vacuum_step_hafnia_less_silica_eV": -1.65, "slab_gap_eV": 3.836, "highest_filled_state_shares": {"Si": 0.01, "O": 0.63, "Hf": 0.03, "Tl": 0.32, "Ga": 0.01}, "lowest_empty_state_shares": {"Si": 0.02, "O": 0.51, "Hf": 0.12, "Tl": 0.01, "Ga": 0.34}, "threshold_shift_V": 0.142, "largest_force_left_eV_per_angstrom": 0.079, "dopants": {"Ga": {"effective_coordination_number": 3.83, "oxygen_bond_angstrom": 1.852, "share_of_its_oxygens_on_Si": 0.47, "share_of_its_oxygens_on_Hf": 0.53}, "Tl": {"effective_coordination_number": 4.2, "oxygen_bond_angstrom": 2.757, "share_of_its_oxygens_on_Si": 0.78, "share_of_its_oxygens_on_Hf": 0.33}}, "Si_O_Si_bridges": 42, "oxygens_on_one_Si": 12, "O_O_bonds": 0}, "structure_from_the_learned_potentials": {"cell_angstrom": [10.5, 10.5, 29.0], "elements": "Si O O O O O O Si O Si O O Si O Si Si O O O O O O O Si O Si Si Si O Si O O Si O Si O O O Si Si O O O O O O Si Si O O O O O O Si Si O O O O O Si Si O O O O Si O Si O Si O Hf Hf O Hf Hf Hf O O Hf Hf O O Hf Hf O Hf O O O O O O O Hf O Hf Hf O O O Hf O O O O O O Hf O O Hf O O O Hf O O O Hf O O O Hf O Hf O O O O O O O Hf Hf O Hf Hf O O O O O O Tl Ga Ga Ga O Ga Tl O Ga O O O Ga O O O", "tags": "000101010101000101100110101010011100000101101001111000110010110010111110122221212221221211212122211112212211221111111222222112211121212112212111111111111111111111", "positions_angstrom": [[4.192, 7.309, 6.414], [10.113, 2.678, 7.09], [5.676, 0.878, 5.292], [4.087, 5.016, 12.37], [7.445, 2.252, 6.797], [5.788, 9.515, 13.098], [2.158, 2.069, 6.568], [6.413, 9.138, 11.647], [2.629, 6.923, 6.186], [0.63, 2.878, 12.099], [1.363, 6.406, 8.514], [2.429, 6.023, 10.754], [7.486, 5.762, 8.748], [6.693, 7.176, 8.635], [5.198, 10.013, 6.111], [8.502, 0.234, 9.966], [8.448, 8.192, 6.547], [7.874, 5.089, 10.185], [10.051, 8.308, 12.266], [10.499, 6.681, 6.147], [5.989, 3.708, 5.424], [3.618, 3.504, 10.294], [1.11, 8.339, 10.256], [3.377, 1.341, 7.364], [1.531, 10.033, 12.269], [1.363, 6.176, 6.887], [9.285, 1.16, 16.427], [5.959, 2.256, 6.174], [5.354, 0.998, 14.987], [1.162, 3.162, 7.25], [6.44, 9.789, 7.132], [8.815, 5.83, 12.542], [1.177, 6.732, 10.046], [9.91, 10.464, 10.731], [8.837, 1.728, 7.394], [5.156, 6.067, 6.054], [8.263, 9.516, 8.95], [6.666, 4.734, 7.794], [5.213, 7.354, 9.252], [9.194, 5.078, 11.15], [4.788, 8.552, 5.508], [2.704, 0.953, 15.025], [4.851, 5.905, 9.929], [4.737, 2.256, 7.274], [7.245, 0.004, 11.043], [1.644, 3.34, 8.805], [6.424, 5.077, 6.2], [4.056, 1.945, 14.99], [8.058, 2.203, 16.305], [1.619, 4.064, 12.585], [9.771, 3.585, 11.493], [8.926, 6.031, 8.065], [8.643, 1.626, 9.002], [3.774, 10.405, 6.78], [3.035, 4.256, 13.355], [8.786, 7.452, 12.782], [4.245, 7.67, 8.011], [7.83, 5.786, 5.699], [5.406, 8.508, 10.455], [1.404, 4.589, 6.563], [4.695, 6.296, 16.314], [0.426, 9.328, 11.359], [8.938, 6.659, 6.554], [8.978, 0.225, 6.782], [0.256, 1.922, 13.339], [2.813, 1.052, 8.861], [10.336, 5.999, 10.519], [2.478, 2.414, 9.801], [1.503, 2.023, 11.017], [3.742, 5.083, 10.783], [7.504, 7.964, 11.944], [8.029, 9.513, 7.34], [4.037, 9.518, 19.926], [9.479, 1.499, 23.282], [4.231, 9.332, 22.181], [0.732, 7.893, 23.705], [5.98, 1.497, 23.282], [0.796, 3.1, 18.189], [9.479, 6.748, 23.28], [2.326, 9.688, 17.86], [2.481, 8.216, 21.888], [7.728, 9.335, 22.184], [2.48, 6.745, 23.278], [4.166, 1.567, 19.932], [0.726, 5.453, 23.647], [0.73, 4.082, 22.179], [9.643, 5.516, 19.482], [7.725, 5.455, 23.654], [2.385, 0.47, 19.559], [2.344, 7.213, 18.026], [7.731, 2.647, 23.708], [9.247, 0.231, 15.091], [5.98, 2.968, 21.892], [0.191, 1.933, 16.619], [7.731, 7.896, 23.708], [4.229, 7.894, 23.706], [7.728, 4.085, 22.182], [4.192, 4.333, 20.059], [7.817, 8.759, 17.933], [5.922, 0.502, 19.591], [7.79, 9.746, 19.934], [2.48, 2.965, 21.887], [4.228, 2.644, 23.706], [4.2, 8.371, 18.186], [7.725, 0.206, 23.656], [9.468, 0.246, 21.697], [5.878, 9.584, 18.19], [2.697, 4.473, 17.869], [0.732, 2.644, 23.706], [2.475, 0.241, 21.696], [2.456, 5.74, 19.534], [7.708, 4.733, 19.858], [0.776, 6.774, 19.98], [4.187, 2.939, 18.421], [4.226, 6.879, 19.634], [0.898, 4.259, 20.049], [9.826, 8.45, 16.98], [0.73, 9.332, 22.18], [9.478, 8.22, 21.893], [5.975, 0.245, 21.696], [0.726, 0.203, 23.649], [4.23, 4.083, 22.179], [2.476, 5.491, 21.695], [7.443, 1.864, 19.87], [5.837, 1.858, 17.995], [5.98, 6.745, 23.281], [5.974, 5.494, 21.694], [5.847, 5.668, 19.662], [8.954, 0.241, 17.81], [0.681, 1.598, 19.717], [4.23, 0.202, 23.652], [7.796, 4.843, 16.681], [5.981, 8.218, 21.893], [4.142, 3.082, 16.183], [9.467, 5.495, 21.695], [7.454, 3.168, 17.966], [9.223, 0.973, 19.733], [9.479, 2.969, 21.893], [2.48, 1.496, 23.279], [0.612, 8.18, 18.542], [4.229, 5.452, 23.651], [9.074, 7.375, 18.98], [9.32, 2.89, 18.728], [0.729, 9.56, 19.981], [7.142, 8.964, 16.019], [5.706, 4.432, 18.074], [9.887, 4.982, 15.265], [6.363, 5.87, 16.772], [2.561, 9.859, 16.015], [5.728, 9.631, 15.015], [3.775, 2.825, 13.654], [3.506, 4.927, 16.221], [7.522, 1.85, 13.645], [6.466, 7.084, 18.243], [1.218, 0.448, 13.798], [4.204, 9.058, 16.057], [0.029, 5.009, 17.773], [8.89, 7.612, 14.379], [9.734, 8.959, 15.246], [2.515, 1.892, 18.06], [1.081, 9.462, 14.977], [2.622, 5.053, 14.686]]}, "structure_after_r2SCAN": {"cell_angstrom": [10.5, 10.5, 29.0], "elements": "Si O O O O O O Si O Si O O Si O Si Si O O O O O O O Si O Si Si Si O Si O O Si O Si O O O Si Si O O O O O O Si Si O O O O O O Si Si O O O O O Si Si O O O O Si O Si O Si O Hf Hf O Hf Hf Hf O O Hf Hf O O Hf Hf O Hf O O O O O O O Hf O Hf Hf O O O Hf O O O O O O Hf O O Hf O O O Hf O O O Hf O O O Hf O Hf O O O O O O O Hf Hf O Hf Hf O O O O O O Tl Ga Ga Ga O Ga Tl O Ga O O O Ga O O O", "tags": "000101010101000101100110101010011100000101101001111000110010110010111110122221212221221211212122211112212211221111111222222112211121212112212111111111111111111111", "positions_angstrom": [[4.192, 7.309, 6.414], [10.113, 2.678, 7.09], [5.676, 0.878, 5.292], [4.024, 4.995, 12.371], [7.445, 2.252, 6.797], [5.68, 9.548, 13.034], [2.158, 2.069, 6.568], [6.344, 9.164, 11.602], [2.629, 6.923, 6.186], [0.536, 2.868, 12.023], [1.363, 6.406, 8.514], [2.416, 6.04, 10.754], [7.486, 5.762, 8.748], [6.693, 7.176, 8.635], [5.198, 10.013, 6.111], [8.472, 0.241, 9.961], [8.448, 8.192, 6.547], [7.833, 5.09, 10.18], [9.983, 8.309, 12.27], [10.499, 6.681, 6.147], [5.989, 3.708, 5.424], [3.6, 3.495, 10.299], [1.044, 8.325, 10.244], [3.377, 1.341, 7.364], [1.496, 10.002, 12.243], [1.363, 6.176, 6.887], [8.759, 1.179, 16.322], [5.959, 2.256, 6.174], [5.074, 0.931, 14.957], [1.162, 3.162, 7.25], [6.44, 9.789, 7.132], [8.76, 5.848, 12.504], [1.152, 6.723, 10.042], [9.862, 10.46, 10.746], [8.837, 1.728, 7.394], [5.156, 6.067, 6.054], [8.263, 9.516, 8.95], [6.666, 4.734, 7.794], [5.213, 7.354, 9.252], [9.157, 5.082, 11.129], [4.788, 8.552, 5.508], [2.442, 0.962, 14.976], [4.839, 5.909, 9.938], [4.737, 2.256, 7.274], [7.188, 0.029, 11.008], [1.644, 3.34, 8.805], [6.424, 5.077, 6.2], [3.805, 1.918, 14.947], [7.641, 2.338, 16.186], [1.524, 4.062, 12.478], [9.686, 3.571, 11.417], [8.926, 6.031, 8.065], [8.643, 1.626, 9.002], [3.774, 10.405, 6.78], [2.91, 4.244, 13.294], [8.695, 7.464, 12.745], [4.245, 7.67, 8.011], [7.83, 5.786, 5.699], [5.353, 8.535, 10.414], [1.404, 4.589, 6.563], [4.239, 6.376, 16.442], [0.369, 9.307, 11.349], [8.938, 6.659, 6.554], [8.978, 0.225, 6.782], [0.102, 1.927, 13.254], [2.813, 1.052, 8.861], [10.316, 5.981, 10.507], [2.462, 2.403, 9.802], [1.442, 1.999, 10.978], [3.718, 5.083, 10.775], [7.438, 7.992, 11.881], [8.029, 9.513, 7.34], [3.642, 9.429, 19.83], [9.024, 1.399, 23.174], [3.776, 9.233, 22.073], [0.278, 7.794, 23.597], [5.525, 1.398, 23.174], [0.376, 3.004, 18.082], [9.024, 6.649, 23.173], [1.954, 9.606, 17.77], [2.026, 8.116, 21.78], [7.274, 9.236, 22.076], [2.026, 6.646, 23.17], [3.729, 1.486, 19.837], [0.272, 5.353, 23.54], [0.275, 3.982, 22.071], [9.198, 5.408, 19.342], [7.27, 5.355, 23.546], [1.969, 0.376, 19.453], [1.906, 7.128, 17.924], [7.276, 2.548, 23.6], [8.655, 0.22, 15.014], [5.526, 2.868, 21.785], [-0.283, 1.845, 16.542], [7.276, 7.797, 23.601], [3.774, 7.794, 23.599], [7.274, 3.985, 22.074], [3.743, 4.248, 19.966], [7.411, 8.724, 17.848], [5.484, 0.436, 19.49], [7.352, 9.67, 19.83], [2.025, 2.866, 21.779], [3.773, 2.545, 23.599], [3.833, 8.248, 18.052], [7.27, 0.106, 23.549], [9.013, 0.146, 21.589], [5.438, 9.577, 18.039], [2.271, 4.392, 17.775], [0.278, 2.544, 23.598], [2.021, 0.142, 21.588], [1.994, 5.668, 19.436], [7.244, 4.671, 19.75], [0.3, 6.679, 19.876], [3.763, 2.872, 18.34], [3.748, 6.795, 19.554], [0.456, 4.164, 19.94], [9.444, 8.618, 16.94], [0.276, 9.232, 22.072], [9.024, 8.12, 21.785], [5.52, 0.145, 21.589], [0.272, 0.103, 23.542], [3.775, 3.983, 22.072], [2.022, 5.391, 21.587], [7.006, 1.82, 19.838], [5.441, 1.839, 17.936], [5.525, 6.646, 23.173], [5.519, 5.394, 21.587], [5.374, 5.611, 19.586], [8.336, 0.3, 17.702], [0.24, 1.496, 19.58], [3.776, 0.103, 23.544], [7.398, 4.945, 16.713], [5.526, 8.119, 21.785], [3.819, 3.059, 16.129], [9.013, 5.395, 21.588], [7.017, 3.176, 17.902], [8.762, 0.938, 19.645], [9.025, 2.87, 21.785], [2.025, 1.396, 23.172], [0.196, 8.098, 18.442], [3.775, 5.352, 23.543], [8.646, 7.263, 18.774], [8.886, 2.886, 18.672], [0.32, 9.458, 19.881], [6.683, 8.674, 15.948], [5.253, 4.418, 17.97], [9.41, 4.811, 15.212], [5.963, 5.97, 16.747], [2.204, 9.866, 15.959], [5.385, 9.551, 14.945], [3.607, 2.789, 13.59], [3.15, 4.919, 16.212], [7.075, 1.793, 13.41], [5.996, 7.11, 18.282], [1.064, 0.471, 13.693], [3.809, 9.003, 15.912], [-0.358, 4.929, 17.651], [8.696, 7.626, 14.337], [9.406, 9.047, 15.182], [2.104, 1.805, 17.95], [0.702, 9.587, 14.916], [2.452, 5.056, 14.593]]}, "run_times": ["melt and quench of 2 cells with the learned potential PET-MAD, 64 runs (162 atoms): 3,101 to 7,456 s each on 4 vCPUs (AMD EPYC, Intel Xeon).", "r²SCAN relaxation, 126 runs (162 atoms): 112 to 1,014 s each on 16 vCPUs (AMD EPYC, Intel Xeon).", "HSE06 single point, 4 runs (162 atoms): 435 to 557 s each on 16 vCPUs (AMD EPYC)."]}